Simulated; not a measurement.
{"formula": "Cu2BeSnS4", "space_group": "I-42m", "property": "Seebeck coefficient against doping and temperature", "of": {"carriers": "electrons"}, "method": {"name": "Boltzmann equation at a constant relaxation time, on r²SCAN's bands with spin–orbit coupling", "program": "The DFT code and BoltzTraP2 26.3.1", "known_error": "In our tests on 18 doped crystals with gaps under 1 eV in r²SCAN, it missed 76 measured coefficients by 24 μV/K in the median, and nine in ten by under 100."}, "notes": ["BoltzTraP2 interpolated the bands from 152 k-points that symmetry leaves distinct, and misses further points near the edges by about 1 meV.", "The undoped values hang on the gap, and the coefficient above all on the assumption that electrons and holes have the same relaxation time. At 300 K they hold only for a perfect crystal, since a real one's defects can outnumber so few carriers.", "Each mass is that of one parabolic band with as many electrons and the same conductivity or Seebeck coefficient. Those are of the electrons alone, and count the undoped crystal's own among them.", "The values without an axis are for grains of all orientations side by side.", "While one sign of carrier conducts, the coefficient depends on how the relaxation time changes with energy, and not on its length. The second set of values has scattering in proportion to the density of states, which in doped crystals missed measurements by more, nearly always falling short, and sometimes had the wrong sign.", "Doping only moves the Fermi level in the static crystal's bands, which is crude at 10²¹ per cm³. Phonon drag and polarons are left out, and whether the crystal can be so doped or so heated isn't calculated.", "The remaining notes are on the crystal's structure and ground state.", "r²SCAN puts Cu's and Ag's filled d levels too high, so such a compound's gap is typically 0.6 to 1.1 eV too narrow, and can close."], "caution": "Some of these results are doubtful; see the notes after them.", "values": {"net_doping_per_cm3": [1e+18, 1e+19, 1e+20, 1e+21], "seebeck_coefficient_microvolt_per_K": {"300 K": [-293, -138, -97, -29], "600 K": [-250, -279, -167, -60], "900 K": [-141, -213, -217, -90]}, "seebeck_coefficient_with_scattering_by_density_of_states_microvolt_per_K": {"300 K": [-220, -58, 16, -8], "600 K": [-259, -144, -18, -16], "900 K": [-186, -169, -68, -23]}, "seebeck_coefficient_by_axis_microvolt_per_K": {"a": {"300 K": [-294, -141, -102, -30], "600 K": [-281, -288, -174, -62], "900 K": [-182, -242, -225, -93]}, "c": {"300 K": [-289, -129, -62, -9], "600 K": [-106, -227, -111, -22], "900 K": [73, -32, -144, -39]}}, "conductivity_over_relaxation_time_1e18_per_ohm_m_s": {"300 K": [0.13, 1.1, 7.1, 43], "600 K": [0.22, 0.86, 6.4, 42], "900 K": [1.1, 1.3, 5.7, 39]}, "conductivity_over_relaxation_time_by_axis_1e18_per_ohm_m_s": {"a": {"300 K": [0.16, 1.4, 9.3, 61], "600 K": [0.27, 1.1, 8.5, 59], "900 K": [1.4, 1.7, 7.8, 56]}, "c": {"300 K": [0.07, 0.59, 2.8, 6.3], "600 K": [0.11, 0.39, 2.2, 6.1], "900 K": [0.53, 0.56, 1.7, 5.7]}}, "undoped_seebeck_coefficient_microvolt_per_K": {"300 K": -319, "600 K": -170, "900 K": -129}, "undoped_seebeck_coefficient_with_scattering_by_density_of_states_microvolt_per_K": {"300 K": -555, "600 K": -277, "900 K": -188}, "undoped_seebeck_coefficient_by_axis_microvolt_per_K": {"a": {"300 K": -365, "600 K": -212, "900 K": -172}, "c": {"300 K": -147, "600 K": 7, "900 K": 86}}, "undoped_conductivity_over_relaxation_time_1e18_per_ohm_m_s": {"300 K": 0.0024, "600 K": 0.18, "900 K": 1.1}, "undoped_conductivity_over_relaxation_time_by_axis_1e18_per_ohm_m_s": {"a": {"300 K": 0.0029, "600 K": 0.22, "900 K": 1.3}, "c": {"300 K": 0.0015, "600 K": 0.1, "900 K": 0.53}}, "undoped_carriers_of_each_sign_per_cm3": {"300 K": 1.4e+16, "600 K": 1.5e+18, "900 K": 1.2e+19}, "fermi_level_above_the_conduction_band_bottom_eV": {"300 K": [-0.02, 0.07, 0.19, 0.43], "600 K": [-0.08, 0.0, 0.16, 0.42], "900 K": [-0.08, -0.05, 0.11, 0.4]}, "conductivity_mass_in_electron_masses": {"300 K": [0.22, 0.25, 0.39, 0.65], "600 K": [0.32, 0.34, 0.44, 0.68], "900 K": [0.44, 0.44, 0.5, 0.72]}, "seebeck_mass_in_electron_masses": {"300 K": [0.21, 0.25, 0.75, 0.96], "600 K": [0.41, 0.46, 0.77, 1.0], "900 K": [0.69, 0.7, 0.84, 1.1]}, "highest_power_factor_over_relaxation_time_1e10_W_per_m_K2_s": {"300 K": 7.6, "600 K": 21, "900 K": 36}, "doping_at_that_power_factor_per_cm3": {"300 K": 2e+20, "600 K": 3e+20, "900 K": 4e+20}, "seebeck_coefficient_at_that_power_factor_microvolt_per_K": {"300 K": -77, "600 K": -119, "900 K": -136}, "with_a_coefficient_of_at_least_100_microvolt_per_K": {"highest_power_factor_over_relaxation_time_1e10_W_per_m_K2_s": {"300 K": 6.3}, "doping_at_that_power_factor_per_cm3": {"300 K": 9e+19}, "seebeck_coefficient_at_that_power_factor_microvolt_per_K": {"300 K": -100}}, "gap_of_these_bands_eV": 0.33}, "structure": {"cell": {"a": 5.23, "c": 10.712}, "sites": [["Cu", "4d", 0, 0.5, 0.25], ["Be", "2a", 0, 0, 0], ["Sn", "2b", 0, 0, 0.5], ["S", "8i", 0.2243, 0.2243, 0.1255]], "relaxed_in": "r²SCAN", "starting_structure": "a calculated one, made by putting other elements into a structure from the Materials Project or the Crystallography Open Database and relaxing it with the learned potential PET-OMat"}, "ground_state": {"method": "r²SCAN", "program": "dft", "energy_above_hull_meV_per_atom": 26, "magnetic_order": "none"}, "notes_on_the_results": {"notes": ["The undoped crystal's own electrons and holes change the coefficient by 10 μV/K or more up to 10¹⁸ per cm³ at 600 K and up to 10¹⁹ at 900 K, and the second set's often at heavier doping and lower temperature too. Those values hang on the gap, and on giving electrons and holes the same relaxation time. r²SCAN usually makes a gap too narrow. HSE06 gives these bands a gap of 1.16 eV.", "The bands have a gap of 0.33 eV, against a gap of 0.34 eV without spin–orbit coupling.", "Within 0.3 eV of their bottom, the conduction bands have minima at Γ (one valley) and at the zone-boundary point k = (0.5, 0.5, 0) (2 valleys, 0.15 eV higher). Here k is in the reciprocal axes of the conventional cell. Valleys with a barrier of under 15 meV between them count as one.", "The highest power factor is sought among the dopings of 10¹⁷ to 10²¹ per cm³ that give the coefficient the carriers' own sign, and leave the Fermi level within 0.5 eV of the gap. At 300 K its coefficient is under 100 μV/K in size, so the carriers' own conduction of heat would leave a poor thermoelectric."]}, "run_times": {"this_property": ["r²SCAN+SOC single point with band energies, 3 runs (8 atoms, 147 k-points): from 12 s (bands at 30 k-points) to 27 s (bands at 41 k-points) on 16 vCPUs (AMD EPYC), summing to 64 s.", "r²SCAN+SOC single point with band energies (8 atoms, 147 k-points, bands at 7 k-points): 25 s on 4 vCPUs (AMD EPYC).", "BoltzTraP2, band interpolation and Boltzmann transport (8 atoms, 10 bands, 152 irreducible k-points): 15 s on 4 vCPUs (AMD EPYC).", "BoltzTraP2, band interpolation and search for valleys (8 atoms, 10 bands, 152 irreducible k-points): 13 s on 4 vCPUs (AMD EPYC).", "Together these used 21 vCPU-minutes."]}}